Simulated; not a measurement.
{"formula": "CaSiP2", "space_group": "P4_12_12", "property": "Bader charges", "method": {"name": "r²SCAN, with Bader's analysis of the density", "program": "our DFT code", "known_error": "In our tests on over 100 crystals, our DFT code's and VASP's mean charges of an element differed by 0.01 e in the median, and by about 0.3 e at most, in perchlorates, where our DFT code's match a calculation with all the electrons."}, "notes": ["Sites are numbered by element in the order of the structure's list, and are given only where an element's atoms differ by 0.05 e or more.", "A Bader charge is not an oxidation state: in a salt it's usually smaller, and in an alloy it also counts how the atoms share the space.", "Our own script averages the atoms' charges, and gives any maximum of the density on a bond between two like atoms of a non-metal or metalloid to those atoms.", "The remaining notes are on the crystal's structure and ground state.", "The gap in r²SCAN is typically 20 to 30% too narrow, by our tests."], "values": {"mean_charges_e": {"Ca": 1.47, "Si": 2.08, "P": -1.78}, "charges_of_unlike_sites_e": {"P1": -1.85, "P2": -1.74, "P3": -1.75, "P4": -1.76, "P5": -1.8}, "mean_basin_volumes_Å3": {"Ca": 14.2, "Si": 8.6, "P": 30.9}}, "structure": {"cell": {"a": 7.185, "c": 26.24}, "sites": [["Ca", "8b", 0.1229, 0.1544, 0.0689], ["Ca", "8b", 0.1286, 0.3444, 0.6858], ["Si", "8b", 0.1148, 0.627, 0.7943], ["Si", "8b", 0.1157, 0.124, 0.8], ["P", "4a", 0.3653, 0.3653, 0], ["P", "4a", 0.8831, 0.8831, 0], ["P", "8b", 0.0668, 0.8688, 0.8482], ["P", "8b", 0.072, 0.3821, 0.8474], ["P", "8b", 0.1132, 0.6324, 0.4917]], "relaxed_in": "r²SCAN", "starting_structure": "a calculated one from the Materials Project"}, "ground_state": {"method": "r²SCAN", "program": "our DFT code", "energy_above_hull_meV_per_atom": 14, "magnetic_order": "none"}, "notes_on_the_results": {"notes": ["The remaining notes are on the crystal's structure and ground state.", "An estimate puts this formula's other structure higher. It rests on a stored DFT result in our DFT code's r²SCAN+rVV10, shifted by a fit to the scale of our DFT code's r²SCAN. Only the shift depends on a structure that a learned potential relaxed."]}, "run_times": {"this_property": ["Our DFT code, r²SCAN single point with Bader charges (64 atoms, 32 k-points): 60 s on 16 vCPUs (AMD EPYC)."]}}